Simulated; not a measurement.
{"formula": "La2AuZn2", "space_group": "C2/m", "property": "plasma frequency and Fermi velocity", "method": {"name": "r²SCAN", "program": "The DFT code and BoltzTraP2 26.3.1", "known_error": "In our tests on 28 metals, its plasma frequencies missed the measured ones by 13% in the median and were mostly too high, most of all in the magnets Fe and FeSn, at 1.7 and 2.6 times the measured."}, "notes": ["BoltzTraP2 interpolated the bands from 5762 irreducible k-points. The sums over the Fermi surface are at 300 K, without spin–orbit coupling. The plasma frequency is Drude's, unscreened. All electrons are taken to have one mean free path λ, which isn't calculated. Correlations that make electrons heavier are left out."], "structure": {"cell": {"a": 10.517, "b": 4.68, "c": 11.183, "beta": 115.64}, "sites": [["La", "4i", 0.033, 0, 0.3431], ["La", "4i", 0.2035, 0, 0.1125], ["Au", "4i", 0.265, 0, 0.6631], ["Zn", "4i", 0.3645, 0, 0.4351], ["Zn", "4i", 0.4952, 0, 0.11]], "relaxed_in": "r²SCAN", "starting_structure": "a calculated one from the Alexandria database"}, "values": {"plasma_frequency_eV": 2.47, "rms_fermi_velocity_1e5_m_per_s": 2.94, "resistivity_times_mean_free_path_1e-16_ohm_m2": 25.6, "lowest_plasma_frequency_eV": 2.14, "highest_plasma_frequency_eV": 2.64, "resistivity_times_mean_free_path_along_best_axis_1e-16_ohm_m2": 22.6, "resistivity_times_mean_free_path_along_worst_axis_1e-16_ohm_m2": 33.4}, "ground_state": {"method": "r²SCAN", "program": "dft", "energy_above_hull_meV_per_atom": 58, "magnetic_order": "none"}, "notes_on_the_results": {"notes": ["The plasma frequency is 2.64 eV along b, 2.60 along a and 2.14 normal to the ab plane, with a root mean square of 2.47. On their own k-mesh, these sums have 0.67 states per eV and atom at the Fermi level.", "The resistivity times λ is 22.6 × 10⁻¹⁶ Ω m² along b, 23.1 at 4° from a and 33.4 at 4° from the normal to the ab plane, with a harmonic mean of 25.6."]}, "run_times": {"this_property": ["r²SCAN single point with band energies, 13 runs (10 atoms, 200 k-points): from 10 s (bands at 86 k-points) to 62 s (bands at 1,441 k-points) on 16 vCPUs (AMD EPYC), summing to 8.2 min.", "BoltzTraP2, band interpolation and Boltzmann transport, 4 runs (10 atoms, 8 bands): from 3 s (86 irreducible k-points) to 16 s (1,876 irreducible k-points) on 4 vCPUs (AMD EPYC), summing to 25 s.", "BoltzTraP2, band interpolation and Boltzmann transport (10 atoms, 8 bands, 5,762 irreducible k-points): 2.4 min on 32 vCPUs (AMD EPYC).", "Together these used 3.5 vCPU-hours."]}}